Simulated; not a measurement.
{"formula": "ZnNiVO(PO4)2", "space_group": "Pnma", "property": "electric field gradients and quadrupole couplings", "method": {"name": "r²SCAN+U (U = 2.4 eV on Ni and 1 eV on V)", "program": "our DFT code", "known_error": "In our tests on 74 crystals, none a known magnet or with a U, 83 quadrupole couplings lay typically 10% from the measured ones, but small ones can be far off, and in four salts with nearly degenerate d orbitals Fe's Mössbauer splittings were mostly 1.6 to 3 times too large."}, "notes": ["The gradients are for atoms at rest. Vzz is the tensor's principal value of largest size. A coupling is the size of eQVzz/h, for the isotope's tabulated quadrupole moment Q (Stone, IAEA, INDC(NDS)-0833, 2021). A site's number counts its element's sites in the structure's order.", "The gradient at Ni is less sure than the known error says. In our repeats of gradients over 0.3 × 10²¹ V/m² that passed our other checks, our DFT code's and VASP's sizes differed by over a quarter at 17 of 48 sites of Ni and 12 of 44 of Ir, against 4% of all others.", "The gradients are those of the magnetic state, whose order, uneven filling of the orbitals or slight distortion can give a site a gradient or an asymmetry that the structure's symmetry forbids. Where it makes a site's atoms differ, the largest is given. An NQR line leaves out the hyperfine field of that order, which would split it.", "The remaining notes are on the crystal's structure and ground state.", "In our tests on oxides, the gap in r²SCAN with a U missed measured ones by 0.5 eV on average, and was about as often too wide as too narrow.", "r²SCAN+U can choose the wrong magnetic order, or give one to a crystal that really has none."], "caution": "Some of these results are doubtful; see the notes after them.", "values": {"sites": {"Zn": {"Vzz_1e21_V_per_m2": 3.29, "asymmetry": 0.01, "isotope": "67Zn", "quadrupole_coupling_size_MHz": 9.71, "highest_NQR_line_MHz": 2.91}, "Ni": {"Vzz_1e21_V_per_m2": -3.48, "asymmetry": 0.59, "isotope": "61Ni", "quadrupole_coupling_size_MHz": 13.6, "highest_NQR_line_MHz": 7.21}, "V": {"Vzz_1e21_V_per_m2": 3.8, "asymmetry": 0.06, "Vzz_axis": "at 19° to its shortest bond (to O)", "isotope": "51V", "quadrupole_coupling_size_MHz": 4.78, "highest_NQR_line_MHz": 1.02}, "P1": {"Vzz_1e21_V_per_m2": 1.94, "asymmetry": 0.46}, "P2": {"Vzz_1e21_V_per_m2": 0.87, "asymmetry": 0.34}, "O1": {"Vzz_1e21_V_per_m2": 10.4, "asymmetry": 0.1, "isotope": "17O", "quadrupole_coupling_size_MHz": 6.42, "highest_NQR_line_MHz": 1.92}, "O2": {"Vzz_1e21_V_per_m2": -4.32, "asymmetry": 0.28, "isotope": "17O", "quadrupole_coupling_size_MHz": 2.67, "highest_NQR_line_MHz": 0.79}, "O3": {"Vzz_1e21_V_per_m2": -8.22, "asymmetry": 0.79, "isotope": "17O", "quadrupole_coupling_size_MHz": 5.09, "highest_NQR_line_MHz": 1.39}, "O4": {"Vzz_1e21_V_per_m2": 9.56, "asymmetry": 0.95, "isotope": "17O", "quadrupole_coupling_size_MHz": 5.91, "highest_NQR_line_MHz": 1.58}, "O5": {"Vzz_1e21_V_per_m2": -8.83, "asymmetry": 0.99, "isotope": "17O", "quadrupole_coupling_size_MHz": 5.46, "highest_NQR_line_MHz": 1.45}, "O6": {"Vzz_1e21_V_per_m2": 7.74, "asymmetry": 0.93, "isotope": "17O", "quadrupole_coupling_size_MHz": 4.79, "highest_NQR_line_MHz": 1.28}, "O7": {"Vzz_1e21_V_per_m2": 9.27, "asymmetry": 0.9, "isotope": "17O", "quadrupole_coupling_size_MHz": 5.74, "highest_NQR_line_MHz": 1.54}}}, "structure": {"cell": {"a": 13.941, "b": 6.179, "c": 7.365}, "sites": [["Zn", "4c", 0.2196, 0.25, 0.0682], ["Ni", "4a", 0, 0, 0], ["V", "4c", 0.1172, 0.25, 0.6486], ["P", "4c", 0.3063, 0.25, 0.6246], ["P", "4c", 0.4304, 0.25, 0.1456], ["O", "4c", 0.0111, 0.25, 0.4903], ["O", "4c", 0.0592, 0.25, 0.8514], ["O", "4c", 0.2296, 0.25, 0.4747], ["O", "4c", 0.2438, 0.25, 0.8004], ["O", "4c", 0.472, 0.25, 0.3371], ["O", "8d", 0.1396, 0.5602, 0.6209], ["O", "8d", 0.1359, 0.5361, 0.1161]], "relaxed_in": "r²SCAN+U (U = 2.4 eV on Ni and 1 eV on V)", "starting_structure": "a calculated one from the Materials Project"}, "ground_state": {"method": "r²SCAN+U", "program": "our DFT code", "energy_above_hull_meV_per_atom": 38, "magnetic_order": "antiferromagnetic"}, "notes_on_the_results": {"notes": ["Among the atoms of V, Vzz lies along 2 different directions.", "By Löwdin's projections, V's d orbitals hold 3.14 electrons, and dxy + dx²−y² − (dxz + dyz)/2 − dz² is +0.41, with z along the axis of Vzz. These counts move charge from anions to cations, so they compare only between sites with like neighbours, and to about 0.03 electron. A positive imbalance makes Vzz more positive, but uneven p orbitals, which aren't counted, often outweigh it.", "Where the asymmetry is near 1, Vzz's sign and axis say little.", "The remaining notes are on the crystal's structure and ground state.", "The electrons with a U may settle in several states, and this is the lowest that a search found in this cell."]}, "run_times": {"this_property": ["Our DFT code, r²SCAN+U single point with electric field gradients (112 atoms, 32 k-points, spin-polarised): 10 min on 16 vCPUs (Intel Xeon).", "Our DFT code, r²SCAN+U single point (112 atoms, 32 k-points, spin-polarised): 13 min on 16 vCPUs (Intel Xeon).", "Together these used 6.2 vCPU-hours."]}}